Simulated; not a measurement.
{"formula": "GeSe", "space_group": "R-3m", "property": "Seebeck coefficient against doping and temperature", "of": {"carriers": "electrons"}, "method": {"name": "Boltzmann equation at a constant relaxation time, on HSE06's bands with spin–orbit coupling, as our own script fitted them to its levels and r²SCAN's", "program": "The DFT code and BoltzTraP2 26.3.1", "known_error": "In our tests on five undoped semimetals at 300 K, it had the wrong sign in two, and missed the measured coefficients by 8 to 79 μV/K, while it gave another, Fe₂VAl, a false gap of about 1 eV. In later tests with the DFT code on ScAs and WSi₂, whose bands overlap by over 1 eV, it had the right signs, and missed their small coefficients by up to 7 μV/K. In our tests on 16 doped crystals with gaps under 1 eV in r²SCAN, it missed 66 measured coefficients by 20 μV/K in the median, and nine in ten by under 70."}, "notes": ["BoltzTraP2 interpolated the bands from 429 k-points that symmetry leaves distinct, and misses further points near the edges by about 1 meV.", "Each mass is that of one parabolic band with as many electrons and the same conductivity or Seebeck coefficient. Those are of the electrons alone, and count the undoped crystal's own among them.", "The values without an axis are for grains of all orientations side by side.", "While one sign of carrier conducts, the coefficient depends on how the relaxation time changes with energy, and not on its length. The second set of values has scattering in proportion to the density of states, which in doped crystals missed measurements by more, nearly always falling short, and sometimes had the wrong sign.", "The highest power factor is sought among the dopings of 10¹⁷ to 10²¹ per cm³ that give the coefficient the carriers' own sign, and leave the Fermi level within 0.5 eV of the gap.", "Doping only moves the Fermi level in the static crystal's bands, which is crude at 10²¹ per cm³. Phonon drag and polarons are left out, and whether the crystal can be so doped or so heated isn't calculated."], "caution": "Some of these results are doubtful; see the notes after them.", "structure": {"cell": {"a": 3.75, "c": 23.481}, "sites": [["Ge", "6c", 0, 0, 0.2079], ["Se", "6c", 0, 0, 0.4017]], "relaxed_in": "r²SCAN+rVV10", "starting_structure": "a calculated one from the Alexandria database"}, "values": {"net_doping_per_cm3": [1e+18, 1e+19, 1e+20, 1e+21], "seebeck_coefficient_microvolt_per_K": {"300 K": [-341, -317, -142, -38], "600 K": [-123, -210, -216, -75], "900 K": [-96, -127, -226, -107]}, "seebeck_coefficient_with_scattering_by_density_of_states_microvolt_per_K": {"300 K": [-192, -262, -100, -16], "600 K": [72, -23, -158, -38], "900 K": [80, 59, -106, -58]}, "seebeck_coefficient_by_axis_microvolt_per_K": {"a": {"300 K": [-385, -320, -145, -40], "600 K": [-166, -242, -221, -79], "900 K": [-126, -156, -237, -111]}, "c": {"300 K": [-209, -305, -132, -26], "600 K": [-5, -104, -192, -53], "900 K": [-2, -30, -173, -85]}}, "conductivity_over_relaxation_time_1e18_per_ohm_m_s": {"300 K": [0.16, 0.97, 9.4, 80], "600 K": [1.6, 1.9, 9.0, 78], "900 K": [4.8, 5.0, 9.8, 76]}, "conductivity_over_relaxation_time_by_axis_1e18_per_ohm_m_s": {"a": {"300 K": [0.18, 1.1, 11, 100], "600 K": [1.8, 2.2, 11, 100], "900 K": [5.5, 5.8, 12, 98]}, "c": {"300 K": [0.12, 0.62, 5.7, 35], "600 K": [1.3, 1.4, 5.1, 33], "900 K": [3.5, 3.4, 5.3, 31]}}, "undoped_seebeck_coefficient_microvolt_per_K": {"300 K": -159, "600 K": -110, "900 K": -93}, "undoped_seebeck_coefficient_with_scattering_by_density_of_states_microvolt_per_K": {"300 K": 35, "600 K": 81, "900 K": 82}, "undoped_seebeck_coefficient_by_axis_microvolt_per_K": {"a": {"300 K": -246, "600 K": -153, "900 K": -122}, "c": {"300 K": 34, "600 K": 7, "900 K": 1}}, "undoped_conductivity_over_relaxation_time_1e18_per_ohm_m_s": {"300 K": 0.11, "600 K": 1.6, "900 K": 4.8}, "undoped_conductivity_over_relaxation_time_by_axis_1e18_per_ohm_m_s": {"a": {"300 K": 0.12, "600 K": 1.8, "900 K": 5.5}, "c": {"300 K": 0.11, "600 K": 1.3, "900 K": 3.5}}, "undoped_carriers_of_each_sign_per_cm3": {"300 K": 7.3e+17, "600 K": 1.1e+19, "900 K": 3.2e+19}, "fermi_level_above_the_conduction_band_bottom_eV": {"300 K": [-0.08, -0.03, 0.05, 0.27], "600 K": [-0.11, -0.09, 0.02, 0.26], "900 K": [-0.13, -0.12, -0.03, 0.25]}, "conductivity_mass_in_electron_masses": {"300 K": [0.29, 0.29, 0.3, 0.35], "600 K": [0.31, 0.31, 0.32, 0.36], "900 K": [0.33, 0.33, 0.33, 0.37]}, "seebeck_mass_in_electron_masses": {"300 K": [1.2, 1.2, 1.2, 1.3], "600 K": [1.2, 1.2, 1.2, 1.3], "900 K": [1.3, 1.3, 1.3, 1.3]}, "highest_power_factor_over_relaxation_time_1e10_W_per_m_K2_s": {"300 K": 19, "600 K": 51, "900 K": 89}, "doping_at_that_power_factor_per_cm3": {"300 K": 1e+20, "600 K": 3e+20, "900 K": 7e+20}, "seebeck_coefficient_at_that_power_factor_microvolt_per_K": {"300 K": -130, "600 K": -137, "900 K": -132}, "gap_of_these_bands_eV": 0.19}, "ground_state": {"method": "r²SCAN+rVV10", "program": "dft", "energy_above_hull_meV_per_atom": 0, "magnetic_order": "none"}, "notes_on_the_results": {"notes": ["The bands are r²SCAN's, corrected by a fit to HSE06's own levels at 58 k-points. Near the edges the fit misses a point that is left out of it by about 1 meV, on average.", "The bands have a gap of 0.19 eV, against a gap of 0.06 eV in r²SCAN with spin–orbit coupling.", "Within 0.3 eV of their bottom, the conduction bands have minima at a point near k = (0.42, 0, 0.93) (6 valleys) and at Γ (one valley, 0.25 eV higher). Here k is in the reciprocal axes of the conventional cell. Valleys with a barrier of under 15 meV between them count as one.", "If the real crystal has a gap, even HSE06 may leave it too narrow or closed, since the structure was relaxed without one, which can move the bonds that set it.", "The undoped crystal's own electrons and holes change the coefficient by 10 μV/K or more up to 10¹⁸ per cm³ at 300 K, up to 10¹⁹ at 600 K and up to 10²⁰ at 900 K, and the second set's often at heavier doping and lower temperature too. Those values hang on the gap, and on giving electrons and holes the same relaxation time.", "The undoped values hang on the gap, and the coefficient above all on the assumption that electrons and holes have the same relaxation time. At 300, 600 and 900 K the two sets disagree even in its sign, so the bands alone don't settle it.", "The remaining notes are on the crystal's structure and ground state.", "The ground state's bands, in r²SCAN+rVV10, touch or overlap only slightly, and that functional can close a real gap."]}, "run_times": {"this_property": ["r²SCAN single point, 2 runs (4 atoms): 5 s (100 k-points) and 14 s (2,700 k-points) on 4 vCPUs (AMD EPYC).", "r²SCAN single point with band energies, 4 runs (4 atoms, 512 k-points): from 6 s (bands at 19 k-points) to 12 s (bands at 16 k-points) on 4 vCPUs (AMD EPYC), summing to 37 s.", "r²SCAN+SOC single point with band energies, 7 runs (4 atoms, 675 k-points): from 5 s (bands at 10 k-points) to 13 s (bands at 125 k-points) on 16 vCPUs, summing to 70 s.", "Gaussian-process model of a hybrid's correction to the bands, 3 runs: 1 to 2 s each on 4 vCPUs (AMD EPYC), summing to 5 s.", "HSE06+SOC single point with band energies, 2 runs (4 atoms, 64 k-points, light settings): 27 s (bands at 28 k-points) and 91 s (bands at 20 k-points) on 16 vCPUs.", "BoltzTraP2, band interpolation and Boltzmann transport (4 atoms, 3 bands, 429 irreducible k-points): 25 s on 4 vCPUs (AMD EPYC).", "BoltzTraP2, band interpolation and search for valleys (4 atoms, 3 bands, 429 irreducible k-points): 25 s on 4 vCPUs (AMD EPYC).", "Together these used 58 vCPU-minutes."]}}